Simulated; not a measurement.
{"formula": "La2Ni3RhSi4", "space_group": "P-4m2", "property": "electric field gradients and quadrupole couplings", "method": {"name": "r²SCAN", "program": "our DFT code", "known_error": "In our tests on 74 crystals, none a known magnet or with a U, 83 quadrupole couplings lay typically 10% from the measured ones, but small ones can be far off, and in four salts with nearly degenerate d orbitals Fe's Mössbauer splittings were mostly 1.6 to 3 times too large."}, "notes": ["The gradients are for atoms at rest. Vzz is the tensor's principal value of largest size. A coupling is the size of eQVzz/h, for the isotope's tabulated quadrupole moment Q (Stone, IAEA, INDC(NDS)-0833, 2021). A site's number counts its element's sites in the structure's order.", "The gradients are those of the magnetic state, whose order, uneven filling of the orbitals or slight distortion can give a site a gradient or an asymmetry that the structure's symmetry forbids. Where it makes a site's atoms differ, the largest is given. An NQR line leaves out the hyperfine field of that order, which would split it."], "caution": "Some of these results are doubtful; see the notes after them.", "structure": {"cell": {"a": 4.072, "c": 9.882}, "sites": [["La", "2g", 0, 0.5, 0.2587], ["Ni", "1a", 0, 0, 0], ["Ni", "2g", 0, 0.5, 0.6199], ["Rh", "1b", 0.5, 0.5, 0], ["Si", "1c", 0.5, 0.5, 0.5], ["Si", "1d", 0, 0, 0.5], ["Si", "2g", 0, 0.5, 0.8709]], "relaxed_in": "r²SCAN", "starting_structure": "a calculated one from the Alexandria database"}, "values": {"sites": {"La": {"Vzz_1e21_V_per_m2": 3.04, "asymmetry": 0.67, "Vzz_axis": "along c", "isotope": "139La", "quadrupole_coupling_size_MHz": 15.2, "highest_NQR_line_MHz": 3.09}, "Ni1": {"Vzz_1e21_V_per_m2": -2.81, "asymmetry": 0.0, "isotope": "61Ni", "quadrupole_coupling_size_MHz": 11.0, "highest_NQR_line_MHz": 5.5}, "Ni2": {"Vzz_1e21_V_per_m2": -0.76, "asymmetry": 0.35, "isotope": "61Ni", "quadrupole_coupling_size_MHz": 2.96, "highest_NQR_line_MHz": 1.51}, "Rh": {"Vzz_1e21_V_per_m2": -3.44, "asymmetry": 0.0}, "Si1": {"Vzz_1e21_V_per_m2": -4.02, "asymmetry": 0.0}, "Si2": {"Vzz_1e21_V_per_m2": -4.21, "asymmetry": 0.0}, "Si3": {"Vzz_1e21_V_per_m2": -0.59, "asymmetry": 0.91}}}, "ground_state": {"method": "r²SCAN", "program": "our DFT code", "energy_above_hull_meV_per_atom": 17, "magnetic_order": "antiferromagnetic", "kind_of_order_is_decided_in_this_method": false}, "notes_on_the_results": {"notes": ["The gradient at Ni1 and Ni2 is less sure than the known error says. In our repeats of gradients over 0.3 × 10²¹ V/m² that passed our other checks, our DFT code's and VASP's sizes differed by over a quarter at 17 of 48 sites of Ni and 12 of 44 of Ir, against 4% of all others.", "At Ni1, Ni2, Rh, Si1, Si2 and Si3, a coarser mesh of k-points may change the gradient by up to a quarter, or by 0.04 × 10²¹ V/m² where it is small.", "Where the asymmetry is near 1, Vzz's sign and axis say little.", "The remaining notes are on the crystal's structure and ground state.", "The magnetic order is undecided, since the lowest states are too close to rank with confidence. DFT often gives a metal weak moments that the real one lacks, so this one's may not be real."]}, "run_times": {"this_property": ["Our DFT code, r²SCAN single point with electric field gradients, 2 runs (20 atoms, spin-polarised): 67 s (288 k-points) and 2.9 min (576 k-points) on 16 vCPUs (AMD EPYC)."]}}